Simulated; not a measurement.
{"formula": "Ag8AuF6", "space_group": "P-3", "property": "electric field gradients and quadrupole couplings", "method": {"name": "r²SCAN", "program": "dft", "known_error": "These runs use's own PAW data, which differ from the ground state's."}, "notes": ["The gradients are for atoms at rest. Vzz is the tensor's principal value of largest size. A coupling is the size of eQVzz/h, for the isotope's tabulated quadrupole moment Q (Stone, IAEA, INDC(NDS)-0833, 2021). A site's number counts its element's sites in the structure's order.", "Spin–orbit coupling is left out, which can move the gradients at and beside Au. In our tests it moved some heavy elements' by next to nothing, and Bi's in Bi₂Se₃ by over half."], "caution": "Some of these results are doubtful; see the notes after them.", "values": {"sites": {"Ag1": {"Vzz_1e21_V_per_m2": -4.69, "asymmetry": 0.0}, "Ag2": {"Vzz_1e21_V_per_m2": 5.18, "asymmetry": 0.76}, "Au": {"Vzz_1e21_V_per_m2": 1.98, "asymmetry": 0.0, "Vzz_axis": "along c", "isotope": "197Au", "quadrupole_coupling_size_MHz": 26.2, "highest_NQR_line_MHz": 13.1}, "F": {"Vzz_1e21_V_per_m2": 2.57, "asymmetry": 0.77}}}, "structure": {"cell": {"a": 6.53, "c": 6.296}, "sites": [["Ag", "2d", "1/3", "2/3", 0.0862], ["Ag", "6g", 0.0925, 0.3805, 0.7418], ["Au", "1a", 0, 0, 0], ["F", "6g", 0.0903, 0.3877, 0.3607]], "relaxed_in": "r²SCAN", "starting_structure": "a calculated one from the Alexandria database"}, "ground_state": {"method": "r²SCAN", "program": "dft", "energy_above_hull_meV_per_atom": 107, "magnetic_order": "none"}, "notes_on_the_results": {"notes": ["At Au, a coarser mesh of k-points changes the gradient by 7%.", "By Löwdin's projections in the DFT code, Au's d orbitals hold 9.86 electrons, and dxy + dx²−y² − (dxz + dyz)/2 − dz² is −0.03, with z along the axis of Vzz. These counts move charge from anions to cations, so they compare only between sites with like neighbours, and to about 0.03 electron. A positive imbalance makes Vzz more positive, but uneven p orbitals, which aren't counted, often outweigh it.", "The gradient at Au is less sure than the known error says. Those of linear gold(I) were 11 to 38% too small, and those of square-planar gold(III) up to 1.9 mm/s off, most of all where the measured one is near zero.", "At Ag1, Ag2 and F, a coarser mesh of k-points may change the gradient by up to a quarter, or by 0.04 × 10²¹ V/m² where it is small."]}, "run_times": {"this_property": ["r²SCAN single point with electric field gradients (15 atoms, 10×10×10 k-mesh): 22 s on 16 vCPUs (Intel Xeon).", "r²SCAN single point with electric field gradients on a coarser k-mesh as a check (15 atoms, 8×8×8 k-mesh): 36 s on 4 vCPUs (Intel Xeon).", "r²SCAN single point (15 atoms, 8×8×8 k-mesh): 27 s on 16 vCPUs (Intel Xeon).", "Together these used 15 vCPU-minutes."]}}